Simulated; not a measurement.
{"step": "BH2OC(CH3)(CHC(CH3)(O))* → acac* + BH2*", "abbreviations": {"acac": "acetylacetonate, C5H7O2"}, "face": "Ir(111)", "about": "Part of a network of reactions for the thermal atomic layer deposition of Ir on itself. The slab was cut from the crystal at rev-vdW-DF2's lattice (a = 3.859 Å), and is 11.1 Å thick, with its lowest 67% of atoms held. In rev-vdW-DF2's tests of this slab with Cl, CO and an adatom, a finer k-mesh than the energies' moved an energy of adsorption by up to 0.02 eV (1.0%), a wider cell (where the site was the same) by 0.05 eV (2.3%), and more held layers by 0.06 eV (2.9%), where the percentages are of those energies' mean size.", "method": "Plane-wave PAW DFT in our DFT code. rev-vdW-DF2 made the structures and vibrations, from starts that learned potentials proposed, and r²SCAN+rVV10, optB88-vdW and RPBE are single points on those structures. optB88-vdW is close kin to rev-vdW-DF2, so their agreement shows little, and RPBE has no dispersion, so it binds large fragments too weakly. A star marks what is adsorbed. Each fragment is alone in its cell on a clean face, where a film that grows is crowded and rough. Energies are electronic, with no zero-point energy unless they say so. The slab is Ir96, with its lowest 64 atoms held, in a cell of 1.03 nm² by 30 Å, with a dipole correction. Its k-mesh is 2×2 shifted for structures and 3×3 shifted for energies, which are extrapolated from a Gaussian smearing of 0.2 eV. Each energy had a search for lower electronic states. rev-vdW-DF2's also tested for a magnet, and the other methods have spin only where it found one. Reactants and products are each at their lowest found, and apart, from runs that aren't among those timed here.", "search": "The learned potential PET-MAD began 36 scans and 80 guesses with the bonds half made, and refined the lowest.", "known_errors": ["Against 9 binding energies of H, O and small molecules on Ru, Rh and Ir, derived from measurements, the mean absolute error was 0.33 eV (29% of the mean size) in rev-vdW-DF2, 0.49 (43%) in r²SCAN+rVV10, 0.33 (29%) in optB88-vdW and 0.29 (25%) in RPBE. In rev-vdW-DF2, all of them were too strong. RPBE's error is mostly that of NH₃ and two alkanes, which it binds too weakly or not at all. In rev-vdW-DF2, 7 differences between them of over 0.2 eV (0.61 on average) were 25% off, and 100% had the right sign. So rev-vdW-DF2 missed our pass mark (0.2 eV and 25%, with differences under 50% off and 85% right in sign). Trends between faces are barely tested. No measured case had a halogen, a precursor or a large ligand, or was on Mo or a compound.", "A random 162 steps were searched again on PET-MAD alone, about three times as hard and from another seed. In rev-vdW-DF2 its top was over 0.1 eV lower (about 14% of a typical barrier) in 24, and that much higher in 11. Only 10 of the lower ones were converged saddles that lead to the products, and those were at most 0.5 eV lower.", "As a test of the program alone, VASP made r²SCAN+rVV10 single points on the same structures for 1099 steps of smaller fragments without spin. Its barriers differed from our DFT code's by a mean 0.004 eV (0.6% of their mean size), and by at most 0.03."], "outcome": "Its barrier is unknown, which doesn't show that the step is slow. The search with the potential found no path from these reactants to these products.", "reaction_energy_eV": {"rev-vdW-DF2": 0.42, "r²SCAN+rVV10": 0.36, "optB88-vdW": 0.49, "RPBE": 0.34, "range": "0.15 eV, 37% of their mean size (0.13 eV without RPBE)", "signs": "agree"}, "run_times": ["a search for a fragment's poses with the learned potential PET-MAD (113 atoms): 1,072 s on 16 vCPUs (AMD EPYC).", "a search for a step's saddles with the learned potential PET-MAD (113 atoms): 5,014 s on 16 vCPUs (AMD EPYC)."]}